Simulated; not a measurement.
{"material": "amorphous N₅₅Si₄₅ at 2.986 g/cm³", "family": "covalent amorphous films", "design": {"base": "Si", "second": "N", "second_percent": 55, "third": null, "third_percent": 0, "fourth": null, "fourth_percent": 0, "packing": 99}, "nominal_atomic_percent": {"N": 55.0, "Si": 45.0}, "method": "One cell of this glass, which learned potentials quenched from the melt and DFT then relaxed. One cell's values scatter about the glass's. Springs hindered gas molecules from forming while it was hot, and where there is Si they also hinder any O from bonding to C or H. The density is an input. So fast a quench leaves far more dangling bonds than a real film has, and the composition may really crystallise or unmix. VASP then calculated the cells in r²SCAN+rVV10 at one k-point, without spin. A cell counts as relaxed if no force is over 0.15 eV/Å. A learned potential proposes how the ions follow a strain or a field, and directions in which it slides are pinned. That can leave one cell's modulus a fifth too high. The moduli are Voigt's averages, an upper bound. Neighbours are counted within 0.4 Å of the sum of their covalent radii but not across four-membered rings, and their means are over the atoms other than hydrogen. The mean bond length averages each kind of bond's median, and leaves out bonds to hydrogen. The formation energy is from the elements' crystals and molecules, whose runs had their own cutoff and k-meshes, with no correction. The electrons' responses are plain r²SCAN's. The spectrum is of independent electrons on a finer mesh, with the empty bands raised by HSE06's shift. The index is at 633 nm, from ε∞ in a finite field, with that spectrum's dispersion. A defect's absorption can pull a cell's index below √ε∞.", "check_against_measurements": {"summary": "Against measurements on deposited films, at their measured densities, this method's mean error, and its root-mean-square error in a change, were: Young's modulus 15% high and 31% (9 cases, and 4 with no value); index 31% high and 76% (10 cases, and 7 with no value); dielectric constant κ 4% low and 23% (13 cases, and 1 with no value). Over amorphous materials of all sorts, they were 1% high and 2% for 50 bond lengths, and 1% high and 13% for 53 coordination numbers. The index did no better than predicting no change. No formation energy or thermal conductivity was compared.", "properties": {"Young's modulus": {"bar": "missed, with an error in a change of 31%, against a bar of 22% and 143% for predicting no change", "least_change_taken_as_resolved": "37%"}, "dielectric constant κ": {"bar": "missed, with an error in a change of 23%, against a bar of 15% and 40% for predicting no change", "least_change_taken_as_resolved": "27%"}, "mean bond length": {"bar": "missed, with an error in a change of 2.7% among films, against a bar of 2% and 22% for predicting no change", "least_change_taken_as_resolved": "4%"}, "mean coordination number": {"bar": "missed, with an error in a change of 13% (15% among films), against a bar of 10% and 69% for predicting no change", "least_change_taken_as_resolved": "17%"}}, "failed": {"refractive index": "an error in a change of 76%, against a bar of 3.5% and 18% for predicting no change"}}, "atoms_in_the_cell": {"N": 56, "Si": 46}, "density_g_per_cm3": 2.986, "youngs_modulus_gpa": 275.137, "mean_coordination": 3.471, "mean_bond_length_angstrom": 1.788, "formation_energy_ev_per_atom": -1.018, "pressure_gpa": -8.135, "static_dielectric_constant": 8.982, "refractive_index": 2.204, "bulk_modulus_gpa": 157.74, "shear_modulus_gpa": 113.759, "electronic_dielectric_constant": 4.6, "hse06_gap_between_levels_at_gamma_ev": 2.372, "failures": [], "structure_from_the_learned_potential": {"cubic_cell_side_angstrom": 10.491, "positions_angstrom": {"N": [[4.661, 3.742, 10.339], [3.902, 3.158, 6.907], [2.424, 6.569, 3.867], [10.064, 10.122, 0.088], [9.647, 0.414, 2.689], [3.732, 6.846, 1.388], [6.132, 6.233, 0.205], [2.291, 4.515, 1.097], [6.005, 7.799, 2.643], [5.079, 8.862, 0.33], [3.421, 1.314, 0.76], [7.443, 6.478, 4.855], [2.695, 7.865, 9.516], [8.452, 8.007, 6.904], [5.818, 5.124, 2.866], [1.552, 2.981, 3.576], [1.687, 1.611, 6.134], [9.966, 0.856, 7.905], [7.575, 4.235, 0.563], [9.699, 2.602, 5.222], [7.407, 9.976, 1.625], [5.731, 2.451, 2.01], [0.092, 8.195, 3.286], [4.824, 10.419, 2.633], [4.806, 5.49, 5.551], [0.939, 7.044, 0.923], [0.988, 1.839, 0.86], [1.341, 4.328, 6.304], [6.204, 4.663, 7.989], [8.099, 3.749, 3.128], [7.773, 9.136, 4.291], [2.828, 6.936, 6.708], [9.949, 10.238, 5.354], [1.952, 0.135, 3.446], [1.895, 0.242, 8.983], [10.139, 3.9, 1.528], [3.965, 5.501, 8.707], [4.165, 1.773, 4.499], [8.862, 5.152, 6.993], [8.753, 6.34, 9.423], [5.065, 8.209, 5.233], [10.465, 8.424, 8.809], [9.65, 3.68, 9.17], [7.144, 1.308, 3.983], [7.901, 2.437, 7.533], [0.146, 6.872, 5.823], [8.766, 6.306, 1.836], [6.908, 10.142, 6.661], [2.227, 3.014, 9.021], [10.44, 5.224, 3.868], [0.832, 5.928, 8.5], [5.115, 8.251, 8.068], [8.772, 1.796, 0.013], [7.703, 8.785, 9.623], [6.947, 3.78, 5.436], [4.147, 0.154, 6.888]], "Si": [[7.85, 5.953, 0.369], [6.279, 5.175, 4.615], [5.834, 9.296, 1.803], [2.279, 6.154, 1.866], [0.261, 9.939, 3.687], [6.621, 1.296, 7.226], [9.078, 2.088, 8.74], [1.302, 6.046, 6.822], [8.793, 7.919, 8.608], [0.72, 6.821, 4.212], [8.63, 9.216, 0.57], [8.835, 6.573, 6.004], [9.719, 5.221, 8.516], [3.156, 10.407, 1.963], [3.054, 4.26, 9.951], [4.655, 1.741, 6.206], [1.057, 7.304, 9.622], [3.447, 8.364, 0.55], [0.514, 3.802, 4.779], [8.052, 2.75, 4.507], [1.22, 3.287, 1.818], [2.433, 10.246, 7.251], [2.141, 1.553, 10.061], [5.297, 9.282, 6.623], [5.535, 5.011, 9.569], [7.522, 4.046, 7.049], [9.308, 4.88, 2.648], [8.008, 10.489, 3.177], [9.986, 1.004, 1.032], [9.923, 7.637, 1.713], [0.263, 10.13, 8.998], [8.361, 9.451, 5.894], [2.397, 1.613, 4.318], [2.21, 3.059, 7.177], [4.689, 4.674, 7.107], [10.383, 1.21, 6.173], [5.974, 9.085, 9.387], [6.571, 7.908, 4.261], [5.88, 0.886, 9.325], [6.73, 3.845, 2.088], [3.757, 6.871, 5.208], [5.446, 1.385, 3.355], [4.915, 2.164, 0.524], [3.671, 7.25, 8.24], [5.374, 6.45, 1.804], [9.076, 3.448, 0.285]]}}, "structure_relaxed_by_dft": {"cubic_cell_side_angstrom": 10.491, "positions_angstrom": {"N": [[4.706, 3.722, 10.289], [3.864, 3.16, 6.895], [2.414, 6.559, 3.85], [10.09, 10.139, 0.116], [9.682, 0.374, 2.735], [3.755, 6.871, 1.392], [6.139, 6.24, 0.187], [2.371, 4.518, 1.13], [6.014, 7.81, 2.634], [5.09, 8.911, 0.306], [3.51, 1.285, 0.696], [7.425, 6.5, 4.86], [2.686, 7.845, 9.529], [8.447, 8.013, 6.931], [5.846, 5.138, 2.841], [1.544, 3.002, 3.589], [1.645, 1.604, 6.183], [9.828, 0.793, 7.954], [7.604, 4.252, 0.579], [9.707, 2.611, 5.207], [7.438, 9.956, 1.645], [5.751, 2.463, 1.986], [0.089, 8.19, 3.322], [4.849, 10.429, 2.635], [4.791, 5.486, 5.526], [0.963, 7.029, 0.961], [1.078, 1.818, 0.935], [1.316, 4.322, 6.32], [6.207, 4.65, 7.948], [8.148, 3.74, 3.101], [7.771, 9.146, 4.308], [2.824, 6.912, 6.72], [9.911, 10.259, 5.386], [1.963, 0.143, 3.45], [1.855, 0.277, 8.954], [10.223, 4.006, 1.476], [3.984, 5.511, 8.7], [4.146, 1.824, 4.451], [8.844, 5.138, 6.963], [8.75, 6.287, 9.406], [5.037, 8.192, 5.218], [10.457, 8.397, 8.864], [9.448, 3.558, 9.127], [7.152, 1.323, 3.972], [7.89, 2.399, 7.295], [0.139, 6.866, 5.846], [8.773, 6.334, 1.83], [6.836, 10.152, 6.621], [2.224, 3.032, 9.045], [10.439, 5.231, 3.877], [0.79, 5.872, 8.527], [5.086, 8.329, 8.069], [8.832, 1.811, 0.292], [7.723, 8.716, 9.674], [6.927, 3.81, 5.368], [4.047, 0.143, 6.733]], "Si": [[7.859, 5.958, 0.361], [6.268, 5.196, 4.587], [5.854, 9.307, 1.791], [2.32, 6.157, 1.895], [0.263, 9.93, 3.744], [6.536, 1.318, 7.175], [8.673, 1.875, 8.842], [1.277, 6.032, 6.854], [8.801, 7.875, 8.633], [0.709, 6.815, 4.237], [8.656, 9.232, 0.578], [8.811, 6.578, 6.016], [9.665, 5.11, 8.51], [3.194, 10.447, 1.956], [3.097, 4.249, 9.968], [4.594, 1.743, 6.158], [1.042, 7.263, 9.647], [3.468, 8.377, 0.535], [0.501, 3.808, 4.791], [8.058, 2.763, 4.5], [1.257, 3.309, 1.825], [2.356, 10.278, 7.193], [2.166, 1.554, 10.068], [5.235, 9.312, 6.585], [5.569, 5.009, 9.539], [7.513, 4.022, 6.984], [9.334, 4.894, 2.624], [8.028, 0.001, 3.196], [10.057, 1.001, 1.113], [9.95, 7.646, 1.734], [0.23, 10.134, 9.003], [8.328, 9.466, 5.929], [2.388, 1.632, 4.306], [2.179, 3.055, 7.209], [4.683, 4.665, 7.085], [10.292, 1.231, 6.249], [6.014, 9.186, 9.371], [6.566, 7.927, 4.258], [6.335, 0.981, 9.369], [6.764, 3.842, 2.075], [3.742, 6.864, 5.202], [5.456, 1.415, 3.331], [5.032, 2.128, 0.439], [3.68, 7.273, 8.241], [5.398, 6.463, 1.784], [9.117, 3.435, 0.308]]}}, "run_times": ["melt and quenches on learned NEPs in LAMMPS, and an anneal on PET-MAD-S 1.6, 6 runs (98 to 102 atoms): 5,538 to 5,857 s each on 4 vCPUs (AMD EPYC).", "r²SCAN+rVV10 relaxation in VASP, 6 runs (98 to 102 atoms): 593 to 1,801 s each on 16 vCPUs (AMD EPYC, Intel Xeon).", "r²SCAN response to a field in VASP, 4 runs (98 to 102 atoms): 484 to 948 s each on 16 vCPUs (AMD EPYC, Intel Xeon).", "r²SCAN+rVV10 force constants in VASP, 4 runs (98 to 102 atoms): 417 to 760 s each on 16 vCPUs (AMD EPYC, Intel Xeon).", "r²SCAN+rVV10 elastic constants in VASP, 6 runs (98 to 102 atoms): 549 to 1,210 s each on 16 vCPUs (AMD EPYC, Intel Xeon).", "HSE06 levels in VASP, 4 runs (98 to 102 atoms): 68 to 138 s each on 16 vCPUs (AMD EPYC, Intel Xeon).", "r²SCAN optical spectrum in VASP, 4 runs (98 to 102 atoms): 280 to 615 s each on 16 vCPUs (AMD EPYC, Intel Xeon)."]}